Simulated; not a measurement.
{"formula": "C14H20O6", "space_group": "P-1", "property": "refractive index and optical absorption", "method": {"name": "r²SCAN+rVV10 by independent particles, moved to HSE06's gap, without excitons, local fields, phonons or spin–orbit coupling", "program": "dft", "known_error": "In our tests on three crystals of molecules or rare-gas atoms the refractive index was 6 to 9% too high, partly because their relaxed cells are denser than the measured ones."}, "notes": ["Local fields, which are strong in a molecule or a molecular ion, would lower the index most along its bonds, and can halve the birefringence, though they hardly changed a carbonate's.", "The onsets rest on HSE06's gap, which is too narrow in such crystals, and leave out excitons, which lower a real edge and so take back much of that error, or reverse it. In our two tests, that gap lay 0.3 and 0.4 eV above the measured edge of absorption.", "Coordinates of k are in the reciprocal axes of the conventional cell.", "The remaining notes are on the crystal's structure and ground state.", "In a crystal of molecules, the gap in r²SCAN+rVV10 was typically 35 to 45% narrower than by G₀W₀ in our tests."], "structure": {"cell": {"a": 6.396, "b": 8.243, "c": 7.877, "alpha": 103.27, "beta": 107.91, "gamma": 107.79}, "sites": [["C", "2i", 0.0077, 0.2084, 0.3699], ["C", "2i", 0.1111, 0.4048, 0.8942], ["C", "2i", 0.1025, 0.6956, 0.0728], ["C", "2i", 0.2028, 0.6064, 0.9764], ["C", "2i", 0.2115, 0.8924, 0.1503], ["C", "2i", 0.2071, 0.1646, 0.3356], ["C", "2i", 0.4295, 0.2287, 0.5176], ["H", "2i", 0.0348, 0.8468, 0.5255], ["H", "2i", 0.0695, 0.3673, 0.741], ["H", "2i", 0.0645, 0.3562, 0.4252], ["H", "2i", 0.1549, 0.8499, 0.761], ["H", "2i", 0.2607, 0.3663, 0.9511], ["H", "2i", 0.2533, 0.2183, 0.2312], ["H", "2i", 0.3838, 0.1671, 0.6174], ["H", "2i", 0.4403, 0.8236, 1.0001], ["H", "2i", 0.4305, 0.806, 0.5116], ["H", "2i", 0.5006, 0.3768, 0.5863], ["O", "2i", 0.1058, 0.9654, 0.2498], ["O", "2i", 0.3864, 0.9872, 0.1292], ["O", "2i", 0.393, 0.6899, 0.9451]], "relaxed_in": "r²SCAN+rVV10", "starting_structure": "a measured one from the Crystallography Open Database"}, "values": {"refractive_index_at_long_wavelengths": 1.62, "electronic_permittivity": 2.64, "refractive_index_at_589_nm": 1.65, "refractive_index_at_589_nm_by_polarisation": {"at 43° from c": 1.49, "at 53° from a": 1.64, "at 47° from a": 1.81}, "birefringence_at_long_wavelengths": 0.281, "birefringence_at_589_nm": 0.323, "abbe_number": 31, "onset_of_direct_absorption_at_1_per_μm_eV": 4.58, "onset_above_band_gap_eV": 0.11, "onset_of_direct_absorption_at_10_per_μm_eV": 4.88, "direct_absorption_at_589_nm_per_μm": 0, "efficiency_of_an_ideal_solar_cell_0.5_μm_thick_by_direct_absorption_percent": 0.0}, "ground_state": {"method": "r²SCAN+rVV10", "program": "dft", "energy_above_hull_meV_per_atom": 150, "magnetic_order": "none"}, "notes_on_the_results": {"notes": ["Every transition is moved up by 0.90 eV, which makes the least direct gap 4.58 eV, as in HSE06. The band gap in HSE06 is 4.48 eV, and without phonons nothing is absorbed between the two.", "The transition across r²SCAN+rVV10's least direct gap, at the zone-boundary point k = (0, 0, 0.5), is forbidden or nearly so: its Kane energy 2|p|²/m is under 0.01 eV. The first transition at that point whose mean Kane energy is 1 eV or more lies 0.35 eV higher.", "Some polarisation reaches 1 per μm at 4.58 eV, and each has done so by 6.57 eV. But they don't all reach it at once until 7.10 eV.", "Up to 12 eV, the mean ε₂, smoothed by 0.1 eV, has peaks of 4.0 at 5.0 eV, 0.53 at 6.5 eV, 0.71 at 7.0 eV and 2.1 at 8.3 eV.", "The remaining notes are on the crystal's structure and ground state.", "Its volume ends 7% smaller and its cell's c ends 6% shorter than in the measured structure from which it began. The calculation leaves out thermal and zero-point expansion."]}, "run_times": {"this_property": ["HSE06 single point with band energies (40 atoms, 3×3×3 k-mesh, bands at 9 k-points): 37 s on 16 vCPUs (Intel Xeon).", "r²SCAN+rVV10 single point with independent-particle optics (40 atoms, 64 k-points, 147 bands, k·p interpolation between the k-points): 32 s on 16 vCPUs (Intel Xeon).", "r²SCAN+rVV10 single point with independent-particle optics (40 atoms, 64 k-points, 1 k-point for the optics, 59 empty bands): 29 s on 16 vCPUs (Intel Xeon).", "Together these used 26 vCPU-minutes."]}}